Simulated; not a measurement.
{"formula": "Fe4CoPtSi2", "space_group": "P-4m2", "property": "magnetocrystalline anisotropy and orbital moments", "method": {"name": "r²SCAN with spin–orbit coupling, in the projected form, by second variation, summed by tetrahedra, without the spins' canting", "program": "dft", "known_error": "On 20 ferromagnetic metals in our tests, given their measured structures and orders, it had the measured easy direction for 16 and the anisotropy constant within a factor of two for 10, but another order can reverse its sign. r²SCAN has no unique form for spins that can tilt. On 60 random magnets with small cells, in the DFT code but with smearing, older PAW data and coarser k-meshes, the spin–orbit part in its multicollinear form, which we trust less, differed from the projected form's by a median of 21%, and had the other sign for 6."}, "notes": ["With so heavy an element, second variation can be a third off a self-consistent result.", "The anisotropy is for 0 K, and includes the dipolar energy. We haven't tested the orbital moments against measurements.", "An element's sites are numbered as they come in the structure.", "The remaining notes are on the crystal's structure and ground state.", "r²SCAN puts the magnetic metals Cr, Fe and Co too low in energy beside many of their compounds, so one that has been made can seem unstable, most of all where that element is among its competing phases.", "r²SCAN can give a metal moments that are too large, or that the real one lacks, and can choose the wrong order."], "values": {"anisotropy_constant_MJ_per_m3": -0.92, "anisotropy_energy_meV_per_magnetic_atom": -0.11, "easy_plane_at_right_angles_to": "c", "direction_is_clear_of_the_k_point_error": true, "field_that_turns_it_out_of_the_plane_T": 1.7, "spin_magnetisation_T": 1.37, "orbital_moments_μB": {"spins along c": {"Fe1": 0.022, "Fe2": 0.004, "Fe3": 0.049, "Co": 0.035, "Pt": 0.035, "Si": -0.004}, "spins along a": {"Fe1": 0.003, "Fe2": 0.021, "Fe3": 0.05, "Co": 0.035, "Pt": 0.041, "Si": -0.004}}}, "structure": {"cell": {"a": 4.036, "c": 5.763}, "sites": [["Fe", "1a", 0, 0, 0], ["Fe", "1c", 0.5, 0.5, 0.5], ["Fe", "2g", 0, 0.5, 0.2309], ["Co", "1b", 0.5, 0.5, 0], ["Pt", "1d", 0, 0, 0.5], ["Si", "2g", 0, 0.5, 0.762]], "relaxed_in": "r²SCAN", "starting_structure": "a calculated one from the Open Quantum Materials Database"}, "ground_state": {"method": "r²SCAN", "program": "dft", "energy_above_hull_meV_per_atom": 37, "magnetic_order": "ferromagnetic"}, "notes_on_the_results": {"notes": ["Spin–orbit coupling is added to the collinear state by second variation. In r²SCAN the spin moments within atomic spheres are Fe1 1.93, Fe2 2.05, Fe3 2.94, Co 1.41, Pt 0.23, Si −0.04 μB. The magnetic atoms are taken to be those of Fe1, Fe2, Fe3 and Co.", "The spins lie in the plane at right angles to c. Along c they cost 0.108 meV per magnetic atom more, so K = −0.92 MJ/m³, to within about 0.08 from the k-points and how they are summed.", "In meV per magnetic atom, the energy along a less that along c is made of −0.106 from spin–orbit coupling in second variation with smearing, +0.001 from removing the smearing and −0.002 from the dipolar fields between the atoms (without a sample's shape). Half the change in each element's spin–orbit energy is Fe −0.002, Co +0.008, Pt −0.093, Si +0.000. That splits what two elements cause together equally between them, and would add up to the first part if second order were exact.", "Orbital moments are means over a site's atoms, projected on orthogonalised (Löwdin) atomic orbitals, in second variation, and positive where parallel to the atom's spin.", "As a magnet it has no easy axis, and so no magnetic hardness.", "The dipolar part is summed over the spin density of the run without spin–orbit coupling. It leaves out each atom's field on itself, taking an atom to be all the points that lie nearest to it.", "In its projected form, r²SCAN sees the spin density only along the direction that is being tested, so a tilt of the spins away from that direction has no exchange field. Symmetry lets the spins cant when they lie along some of these directions. The projected form leaves out the energy of that canting, which can exceed the whole anisotropy, and reverse its sign.", "The finest k-mesh has 15,309 points. The directions' energies are summed on it by tetrahedra, which have no smearing but converge more slowly with the k-mesh. The density, the spin and orbital moments and the elements' shares have a Gaussian smearing of 0.1 eV. The PAW data and the cutoff, of 627 eV, are the defaults of the DFT code."]}, "run_times": {"this_property": ["r²SCAN single point (8 atoms, 567 k-points, spin-polarised): 59 s on 4 vCPUs (Intel Xeon).", "NumPy and SciPy, dipolar sum over the spin density: 6 s on 4 vCPUs (Intel Xeon).", "r²SCAN single point with force-theorem magnetic anisotropy, continued from the converged state, 2 runs (8 atoms, 567 k-points, spin-polarised): 9.3 min (4,536-point k-mesh for the non-self-consistent bands) and 23 min (15,309-point k-mesh for the non-self-consistent bands) on 4 vCPUs (Intel Xeon).", "Together these used 2.2 vCPU-hours."]}}